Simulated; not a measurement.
{"formula": "AgMn2InTe4", "space_group": "I-42m", "property": "dielectric response", "method": {"name": "r²SCAN+rVV10 finite displacements for the vibrations and the Born charges, by forces and Berry phases, and PBEsol+U (U = 3.9 eV on Mn) perturbation theory for the electronic permittivity, at 0 K, in its magnetic order", "program": "dft", "known_error": "In our tests on magnetic insulators, nearly all with a U, PBEsol's electronic permittivity on its own structures was typically 17% above the measured one (17 crystals, whose mean errors ran from 5 to 40%), and in CrN, where it stood in as it does here, both permittivities were about 35% above those of one measured film."}, "notes": ["The indices and the reflectance, at normal incidence, hold well below the gap and above the vibrations, and the polarisability is by Clausius and Mossotti's relation. A single permittivity is a mean over directions, and the single index and the reflectance follow from the mean electronic permittivity. The principal indices are listed lowest first, and the birefringence is their spread.", "Tensors have x along a and y in the plane of a and b, and a Born tensor is that of the atom at its site's listed position, with a row for each direction of the field.", "The listed frequencies are harmonic, at Γ and transverse, with each degenerate set given once. Stability away from Γ wasn't calculated.", "The static permittivity is for a cell that keeps its shape, so it leaves out any part from a piezoelectric strain.", "The values leave out spin–orbit coupling.", "The remaining notes are on the crystal's structure and ground state.", "Without a U, the gap in r²SCAN+rVV10 of a compound with moments on an open d shell can be several times too narrow.", "With spin–orbit coupling a gap in r²SCAN+rVV10 is usually too narrow, so it needn't be nearer the real one than the gap without.", "r²SCAN+rVV10 can choose the wrong magnetic order, or give one to a crystal that really has none."], "caution": "Some of these results are doubtful; see the notes after them.", "values": {"static_permittivity": 10.9, "electronic_permittivity": 8.63, "ionic_permittivity": 2.26, "refractive_index": 2.94, "principal_refractive_indices": [2.925, 2.943, 2.943], "birefringence": 0.018, "reflectance_below_the_gap": 0.242, "electronic_polarisability_Å3_per_formula_unit": 43.9, "static_permittivity_tensor": [[10.7, 0, 0], [0, 10.7, 0], [0, 0, 11.2]], "electronic_permittivity_tensor": [[8.66, 0, 0], [0, 8.66, 0], [0, 0, 8.56]], "born_charges_e": [{"site": "Ag", "mean": 1.04, "tensor": [[1.03, 0, 0], [0, 1.03, 0], [0, 0, 1.05]]}, {"site": "Mn", "mean": 1.8, "tensor": [[1.85, -0.22, 0], [0.22, 1.85, 0], [0, 0, 1.71]]}, {"site": "In", "mean": 2.79, "tensor": [[2.65, 0, 0], [0, 2.65, 0], [0, 0, 3.08]]}, {"site": "Te", "mean": -1.86, "tensor": [[-1.85, 0.21, 0.28], [0.21, -1.85, 0.28], [0.1, 0.1, -1.89]]}], "infrared_active_frequencies_cm-1": [35, 45, 56, 120, 125, 164, 172, 187, 189, 195], "permittivity_that_each_adds": [0.08, 0.17, 0.06, 0.1, 0.24, 0.48, 0.15, 0.33, 0.0, 0.65], "other_optical_frequencies_cm-1": [60, 120, 123, 131, 188], "highest_polar_longitudinal_frequency_cm-1": 207}, "structure": {"cell": {"a": 6.384, "c": 12.572}, "sites": [["Ag", "2a", 0, 0, 0], ["Mn", "4d", 0, 0.5, 0.25], ["In", "2b", 0, 0, 0.5], ["Te", "8i", 0.2485, 0.2485, 0.1302]], "relaxed_in": "r²SCAN+rVV10", "starting_structure": "a calculated one from the Materials Project"}, "ground_state": {"method": "r²SCAN+rVV10", "program": "dft", "energy_above_hull_meV_per_atom": 14, "magnetic_order": "antiferromagnetic"}, "notes_on_the_results": {"notes": ["Those differ slightly, which adds to the error of any difference between the runs, and can by itself fail a check.", "Perturbation theory here doesn't take r²SCAN with spin, so the electronic permittivity is PBEsol+U's, on the same structure. HSE06 gave no electronic permittivity. The response to a field didn't converge with the k-points of our usual mesh, and no finer one was run. So PBEsol stood in for HSE06, with a U of 3.9 eV on Mn. In our tests PBEsol+U's value was 8 to 34% above HSE06's in seven magnets, and 81% in one with a narrow gap, so it doesn't compare well with another crystal's in HSE06.", "Of the 2.26 that the ions add to the mean permittivity, 0.65 comes from the vibration at 195 cm⁻¹ (kinetic energy 68% Mn and 32% Te), 0.48 from that at 164 cm⁻¹ (55% In and 43% Te) and 0.33 from that at 187 cm⁻¹ (83% Mn and 17% Te). The lowest vibration that adds 0.1 or more is at 45 cm⁻¹ (39% Ag, 36% Te and 25% In), and adds 0.17. The polar vibrations' mean frequency, weighted by what each adds and taken over inverse squares, is 113 cm⁻¹. That leaves out those under 45 cm⁻¹, which together add only 0.08.", "The lowest optical vibration's kinetic energy is 51% Te, 32% Ag and 16% Mn, and the highest one's 68% Mn and 32% Te.", "With so narrow a gap the electronic permittivity can be far off.", "For comparison, the crystal was relaxed again and calculated wholly in PBEsol, with a U of 3.9 eV on Mn, without dispersion forces. Its volume there is 1.2% larger. Its gap on the k-mesh is then 1.16 eV. That gives a mean electronic permittivity of 8.62 and a static one of 10.8, with the lowest vibration at 36 cm⁻¹. That relaxation, and any run in PBEsol with phonons or Berry phases, count in this record's times, but not in its values.", "A separate calculation in HSE06, on the structure that is given, and free to go on to a finer k-mesh, gave a mean electronic permittivity of 7.11."]}, "run_times": {"this_property": ["r²SCAN+rVV10 finite-difference Γ-point phonons with their ground state (8 atoms, 75 k-points, spin-polarised): 2.1 min on 16 vCPUs (AMD EPYC).", "r²SCAN+rVV10 single point with Berry-phase polarisation (8 atoms, 5×5×5 k-mesh, spin-polarised): 28 s on 4 vCPUs (AMD EPYC).", "r²SCAN+rVV10 single point with Berry-phase polarisation, 10 runs (8 atoms, 5×5×5 k-mesh, spin-polarised): 15 to 23 s each on 16 vCPUs (AMD EPYC), summing to 3.3 min.", "HSE06 single point (8 atoms, 16 k-points, spin-polarised): 23 s on 16 vCPUs (AMD EPYC).", "HSE06 DFPT permittivity and Born charges with their ground state (8 atoms, 16 k-points, spin-polarised): 9.3 min on 32 vCPUs (AMD EPYC).", "PBEsol+U single point, 3 runs (8 atoms, spin-polarised): from 9 s (32 k-points) to 20 s (147 k-points) on 4 vCPUs (AMD EPYC), summing to 48 s.", "PBEsol+U single point with band energies, 4 runs (8 atoms, 147 k-points, spin-polarised): from 18 s (bands at 3 k-points) to 45 s (bands at 49 k-points) on 4 vCPUs (AMD EPYC), summing to 2.3 min.", "PBEsol+U DFPT permittivity and Born charges with their ground state (8 atoms, 16 k-points, spin-polarised): 93 s on 4 vCPUs (AMD EPYC).", "PBEsol+U DFPT permittivity and Born charges with their ground state (8 atoms, 5×5×5 k-mesh, further k-points of its own for the field's response, spin-polarised): 87 s on 16 vCPUs (AMD EPYC).", "PBEsol+U relaxation (8 atoms, 32 k-points, spin-polarised, 5 steps): 18 s on 4 vCPUs (AMD EPYC).", "PBEsol+U DFPT Γ-point phonons, permittivity and Born charges with their ground state (8 atoms, 5×5×5 k-mesh, 7×7×7 k-mesh for the density and further k-points of its own for the field's response, spin-polarised): 4.3 min on 16 vCPUs (AMD EPYC).", "Together these used 8.4 vCPU-hours."]}}